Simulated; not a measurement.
{"material": "Pt₂Si on GaSb(001)", "family": "semiconductors under one contact", "design": {"semiconductor": "GaSb", "face": "(001)", "contact": "Pt2Si"}, "name": "Pt₂Si on GaSb(001)", "semiconductor": "GaSb", "semiconductor_face": "(001)", "contact": "Pt2Si", "contact_structure": "ThH₂ type", "contact_space_group": "I4/mmm", "spin": "none, so any magnetic order is left out", "terminating_element": null, "segregated_element": null, "method": "Periodic cells of alternating semiconductor and contact, each with two interfaces and its own orientation of the contact, which takes the strain. The learned potential PET-MAD chose each cell's endings and arrangement. Our DFT code then relaxed all but the semiconductor's middle in r²SCAN (PAW, 480 eV). A barrier joins r²SCAN's Fermi level to the bulk's HSE06 band edges through the electrostatic potential in that middle, with spin–orbit coupling in the valence edge. It and the interface energy are means of the cell's two interfaces. The interface energy is against the bulk semiconductor and the strained contact, whose strain energy is the learned potential's, at the chemical potentials given, which are in the middle of any range that is left free, and against the pure element for any added atoms. That with no reservoir has each cell at the potentials that favour it least, of those that the two crystals allow. A relaxation has settled once its forces are under 0.12 eV/Å and the next step promises under 0.03 eV, or once they are under 0.35 eV/Å and two steps have gained under 0.03 eV.", "check_against_measurements": {"summary": "The calculated electron barriers were compared with 84 published values, for cleanly laid metals and a few silicides on 16 semiconductors, and their difference between two semiconductors under one contact was 0.42 eV off (root mean square), or 0.38 eV without two partly finished cases. Diamond, SiC, GaN and ZnO were then set aside, as their barriers had been 0.6 to 1.2 eV off in separate checks of changing the contact, and on the other eleven it was 0.30 eV off, against 0.58 eV for predicting none, with barriers that were 0.16 eV too low on average, and nearly 0.4 eV on ZnS, ZnTe and CdTe. The difference between two contacts on one III–V crystal was worse than predicting none, and so was that between two nitrides or other such compounds on Si or Ge. On Ge, counting a later comparison, six of the seven contacts that were calculated under 0.35 eV measure 0.49 to 0.60. The ordered alloys, InAs, GaSb, AlSb, AlP, BP, BAs, BeTe, CdSe, the polar faces of CdS, compound contacts on any of these but Si and Ge, hole barriers, interface energies and the effect of changing the face are unchecked.", "properties": {"electron barrier": {"bar": "missed, with an error in a change of 0.42 eV, against a bar of 0.40 and 1.50 for predicting no change, once two partly finished cases are counted", "least_change_taken_as_resolved": "0.45 eV"}}, "failed": {"a barrier's change between two contacts on one III–V crystal": "an error in a change of 0.22 eV, against a bar of 0.40 and 0.17 for predicting no change", "a barrier's change between two nitrides or other such compounds on Si or Ge": "an error in a change of 0.36 eV, against a bar of 0.40 and 0.26 for predicting no change"}}, "notes": ["every interface is clean and at 0 K; the search lets the outer 3 to 4 Å of each crystal mix, which for a reactive metal can take up most or all of the contact, as that may be only 11 Å thick", "the search is short and can miss the lowest arrangement, and the barriers have no image lowering or band bending", "the k-mesh is shifted to leave out the zone's centre, so states at a band's very edge aren't sampled; a negative barrier means that the Fermi level lies in the band, and its size is rough", "VASP supplied the band edges' small steps from the k-mesh to the true extrema, and the spin–orbit shift"], "caution": "Some of these results are doubtful; see the notes after them.", "electron_barrier_eV": 0.48, "hole_barrier_eV": 0.05, "hse06_band_gap_eV": 0.54, "interface_energy_J_per_m2": 0.63, "interface_energy_with_no_reservoir_J_per_m2": 1.37, "values_are": "means over the cells", "cells_without_a_result": 0, "barrier_standard_error_eV": 0.12, "barrier_standard_error_is": "from these cells' scatter", "chemical_potentials_against_the_elements_eV": {"Ga": -0.23, "Sb": -0.23, "Pt": -0.58, "Si": -1.16}, "cells": [{"contact_face": "(001)", "contact_strains_percent": [-1.6, -1.6], "area_angstrom2": 75.2, "formula": "Ga37Pt51Sb31Si20", "electron_barrier_eV": 0.6, "hole_barrier_eV": -0.07, "interface_energy_J_per_m2": 0.53, "rough_electron_barriers_at_the_semiconductors_upper_and_lower_faces_from_the_field_in_its_middle_eV": [0.5, 0.71], "k_mesh": [4, 4, 1], "largest_force_eV_per_angstrom": 0.056, "relaxation_settled": true, "thickest_mixed_layer_angstrom": 1.7, "contact_atoms": 71, "contact_atoms_over_3.6_angstrom_from_the_semiconductors": 50, "structure_from_the_learned_potential": {"lattice_angstrom": [[8.672, 0.0, 0.0], [0.0, 8.672, 0.0], [4.167, -2.544, 40.709]], "species": ["Pt", "Pt", "Pt", "Pt", "Pt", "Pt", "Pt", "Pt", "Pt", "Pt", "Si", "Si", "Si", "Si", "Si", "Pt", "Pt", "Pt", "Pt", "Pt", "Pt", "Pt", "Pt", "Pt", "Pt", "Ga", "Ga", "Ga", "Ga", "Ga", "Sb", "Sb", "Sb", "Sb", "Ga", "Ga", "Ga", "Ga", "Sb", "Sb", "Sb", "Sb", "Ga", "Ga", "Ga", "Ga", "Sb", "Sb", "Sb", "Sb", "Ga", "Ga", "Ga", "Ga", "Sb", "Sb", "Sb", "Sb", "Ga", "Ga", "Ga", "Ga", "Sb", "Sb", "Sb", "Sb", "Ga", "Ga", "Ga", "Ga", "Sb", "Sb", "Sb", "Sb", "Ga", "Ga", "Ga", "Ga", "Sb", "Sb", "Sb", "Sb", "Ga", "Ga", "Ga", "Ga", "Sb", "Sb", "Pt", "Sb", "Ga", "Ga", "Ga", "Ga", "Pt", "Pt", "Pt", "Pt", "Pt", "Pt", "Pt", "Pt", "Pt", "Pt", "Si", "Si", "Si", "Si", "Si", "Pt", "Pt", "Pt", "Pt", "Pt", "Pt", "Pt", "Pt", "Pt", "Pt", "Si", "Si", "Si", "Si", "Si", "Pt", "Pt", "Pt", "Pt", "Pt", "Pt", "Pt", "Pt", "Pt", "Pt", "Si", "Si", "Si", "Si", "Si"], "cartesian_positions_angstrom": [[3.425, 3.951, -16.631], [5.171, 0.472, -16.626], [0.827, 4.818, -16.618], [2.573, 1.349, -16.615], [1.703, 7.421, -16.618], [6.892, 5.673, -16.619], [7.767, 8.278, -16.617], [6.022, 3.073, -16.612], [4.298, 6.548, -16.601], [8.632, 2.21, -16.578], [8.637, 6.547, -15.083], [1.706, 3.124, -15.063], [5.111, 4.829, -15.062], [6.885, 1.3, -15.056], [3.493, 8.266, -15.057], [2.616, 1.368, -13.678], [5.974, 3.055, -13.668], [6.88, 5.689, -13.666], [1.72, 7.402, -13.664], [8.633, 2.209, -13.615], [0.812, 4.835, -13.569], [7.788, 8.258, -13.574], [3.408, 3.986, -13.554], [5.182, 0.445, -13.533], [4.302, 6.547, -13.484], [7.678, 3.86, -12.047], [0.926, 0.559, -12.046], [4.28, 2.222, -11.909], [6.132, 7.219, -11.832], [2.482, 5.875, -11.822], [6.182, 0.526, -10.084], [2.504, 3.871, -10.087], [1.891, 8.096, -9.902], [6.775, 4.965, -9.874], [4.156, 8.673, -8.487], [8.394, -0.026, -8.466], [0.263, 4.329, -8.464], [4.526, 4.349, -8.475], [4.336, 6.514, -6.917], [4.335, 2.172, -6.915], [0.002, 6.495, -6.876], [0.0, 2.155, -6.929], [6.504, 2.168, -5.366], [6.504, 6.504, -5.366], [2.168, 2.168, -5.366], [2.168, 6.504, -5.366], [6.504, 4.336, -3.833], [6.504, 8.672, -3.833], [2.168, 4.336, -3.833], [2.168, 8.672, -3.833], [0.0, 0.0, -2.3], [0.0, 4.336, -2.3], [4.336, 0.0, -2.3], [4.336, 4.336, -2.3], [0.0, 2.168, -0.766], [0.0, 6.504, -0.766], [4.336, 2.168, -0.766], [4.336, 6.504, -0.766], [2.168, 6.504, 0.766], [2.168, 2.168, 0.766], [6.504, 6.504, 0.766], [6.504, 2.168, 0.766], [2.168, 8.672, 2.3], [2.168, 4.336, 2.3], [6.504, 8.672, 2.3], [6.504, 4.336, 2.3], [4.336, 4.336, 3.833], [4.336, 0.0, 3.833], [0.0, 4.336, 3.833], [0.0, 0.0, 3.833], [4.336, 6.504, 5.366], [4.336, 2.168, 5.366], [0.0, 6.504, 5.366], [0.0, 2.168, 5.366], [6.501, 2.17, 6.888], [6.479, 6.54, 6.845], [2.174, 2.118, 6.913], [2.207, 6.512, 6.992], [6.462, 4.393, 8.357], [6.355, 8.658, 8.401], [2.277, 4.254, 8.498], [2.184, 0.036, 8.598], [-0.01, 4.282, 9.811], [8.518, 0.03, 9.891], [4.453, 3.721, 10.021], [4.367, 0.716, 10.143], [7.912, 2.204, 11.277], [0.125, 6.457, 11.29], [5.228, 2.263, 11.791], [2.409, 7.501, 13.14], [4.158, 3.931, 13.323], [5.869, 0.519, 13.432], [7.563, 5.789, 13.471], [0.627, 2.307, 13.486], [3.268, 5.726, 14.916], [2.396, 3.147, 15.003], [5.85, 4.877, 15.011], [1.532, 0.531, 15.012], [5.0, 2.268, 15.047], [6.727, 7.506, 15.06], [0.695, 6.636, 15.08], [4.128, 8.334, 15.074], [8.46, 4.048, 15.083], [7.603, 1.409, 15.134], [1.56, 4.881, 16.5], [4.983, 6.583, 16.5], [3.25, 1.417, 16.504], [6.727, 3.162, 16.531], [8.476, 8.344, 16.546], [3.265, 5.74, 18.024], [1.531, 0.544, 18.04], [2.395, 3.144, 18.038], [6.724, 7.472, 18.047], [5.859, 4.872, 18.05], [4.992, 2.27, 18.042], [4.127, 8.34, 18.045], [8.469, 4.01, 18.058], [0.664, 6.605, 18.063], [7.594, 1.407, 18.09], [2.408, 7.476, 19.554], [7.59, 5.741, 19.558], [4.127, 4.004, 19.556], [0.673, 2.278, 19.56], [5.85, 0.535, 19.561], [3.263, 5.74, 21.07], [8.465, 4.007, 21.072], [4.993, 2.27, 21.075], [1.528, 0.536, 21.069], [6.729, 7.474, 21.074], [0.661, 6.608, 21.056], [5.86, 4.873, 21.077], [2.396, 3.138, 21.079], [7.596, 1.405, 21.065], [4.128, 8.34, 21.089], [3.259, 1.395, 22.602], [8.468, 8.34, 22.585], [4.998, 6.614, 22.602], [1.527, 4.873, 22.587], [6.732, 3.142, 22.587]]}, "structure_relaxed_in_r2scan": {"lattice_angstrom": [[8.672, 0.0, 0.0], [0.0, 8.672, 0.0], [4.167, -2.541, 40.686]], "species": ["Pt", "Pt", "Pt", "Pt", "Pt", "Pt", "Pt", "Pt", "Pt", "Pt", "Si", "Si", "Si", "Si", "Si", "Pt", "Pt", "Pt", "Pt", "Pt", "Pt", "Pt", "Pt", "Pt", "Pt", "Ga", "Ga", "Ga", "Ga", "Ga", "Sb", "Sb", "Sb", "Sb", "Ga", "Ga", "Ga", "Ga", "Sb", "Sb", "Sb", "Sb", "Ga", "Ga", "Ga", "Ga", "Sb", "Sb", "Sb", "Sb", "Ga", "Ga", "Ga", "Ga", "Sb", "Sb", "Sb", "Sb", "Ga", "Ga", "Ga", "Ga", "Sb", "Sb", "Sb", "Sb", "Ga", "Ga", "Ga", "Ga", "Sb", "Sb", "Sb", "Sb", "Ga", "Ga", "Ga", "Ga", "Sb", "Sb", "Sb", "Sb", "Ga", "Ga", "Ga", "Ga", "Sb", "Sb", "Pt", "Sb", "Ga", "Ga", "Ga", "Ga", "Pt", "Pt", "Pt", "Pt", "Pt", "Pt", "Pt", "Pt", "Pt", "Pt", "Si", "Si", "Si", "Si", "Si", "Pt", "Pt", "Pt", "Pt", "Pt", "Pt", "Pt", "Pt", "Pt", "Pt", "Si", "Si", "Si", "Si", "Si", "Pt", "Pt", "Pt", "Pt", "Pt", "Pt", "Pt", "Pt", "Pt", "Pt", "Si", "Si", "Si", "Si", "Si"], "cartesian_positions_angstrom": [[3.426, 3.948, -16.627], [5.175, 0.474, -16.63], [0.823, 4.82, -16.611], [2.573, 1.345, -16.64], [1.704, 7.416, -16.622], [6.897, 5.679, -16.618], [7.774, 8.275, -16.619], [6.027, 3.077, -16.635], [4.301, 6.547, -16.626], [8.633, 2.21, -16.588], [8.636, 6.549, -15.066], [1.698, 3.12, -15.075], [5.13, 4.839, -15.075], [6.892, 1.3, -15.07], [3.474, 8.256, -15.077], [2.616, 1.368, -13.703], [5.975, 3.054, -13.689], [6.882, 5.691, -13.637], [1.718, 7.399, -13.644], [8.634, 2.209, -13.627], [0.806, 4.824, -13.569], [7.794, 8.271, -13.572], [3.414, 3.985, -13.6], [5.179, 0.447, -13.578], [4.302, 6.548, -13.508], [7.656, 3.851, -12.04], [0.953, 0.56, -12.043], [4.27, 2.221, -11.945], [6.116, 7.292, -11.854], [2.484, 5.814, -11.843], [6.216, 0.542, -10.049], [2.475, 3.858, -10.058], [1.929, 8.08, -9.917], [6.738, 4.992, -9.898], [4.168, 8.677, -8.481], [8.426, -0.045, -8.463], [0.232, 4.354, -8.468], [4.519, 4.347, -8.473], [4.335, 6.513, -6.92], [4.334, 2.174, -6.91], [0.001, 6.494, -6.863], [0.0, 2.159, -6.941], [6.504, 2.168, -5.366], [6.504, 6.504, -5.366], [2.168, 2.168, -5.366], [2.168, 6.504, -5.366], [6.504, 4.336, -3.833], [6.504, 8.672, -3.833], [2.168, 4.336, -3.833], [2.168, 8.672, -3.833], [0.0, 0.0, -2.3], [0.0, 4.336, -2.3], [4.336, 0.0, -2.3], [4.336, 4.336, -2.3], [0.0, 2.168, -0.766], [0.0, 6.504, -0.766], [4.336, 2.168, -0.766], [4.336, 6.504, -0.766], [2.168, 6.504, 0.766], [2.168, 2.168, 0.766], [6.504, 6.504, 0.766], [6.504, 2.168, 0.766], [2.168, 8.672, 2.3], [2.168, 4.336, 2.3], [6.504, 8.672, 2.3], [6.504, 4.336, 2.3], [4.336, 4.336, 3.833], [4.336, 0.0, 3.833], [0.0, 4.336, 3.833], [0.0, 0.0, 3.833], [4.336, 6.504, 5.366], [4.336, 2.168, 5.366], [0.0, 6.504, 5.366], [0.0, 2.168, 5.366], [6.492, 2.166, 6.899], [6.478, 6.564, 6.848], [2.186, 2.129, 6.923], [2.206, 6.514, 6.982], [6.488, 4.409, 8.349], [6.328, 8.662, 8.43], [2.323, 4.278, 8.5], [2.183, 0.027, 8.589], [0.03, 4.285, 9.78], [8.516, 0.07, 9.89], [4.516, 3.808, 10.078], [4.327, 0.659, 10.227], [7.923, 2.253, 11.274], [0.087, 6.466, 11.278], [5.228, 2.266, 11.807], [2.387, 7.47, 13.099], [4.165, 3.935, 13.321], [5.898, 0.505, 13.404], [7.563, 5.774, 13.459], [0.622, 2.298, 13.466], [3.272, 5.724, 14.921], [2.4, 3.137, 14.996], [5.856, 4.869, 15.017], [1.542, 0.52, 14.997], [5.011, 2.258, 15.024], [6.729, 7.497, 15.06], [0.694, 6.629, 15.06], [4.134, 8.329, 15.041], [8.462, 4.035, 15.08], [7.602, 1.395, 15.108], [1.553, 4.877, 16.483], [4.988, 6.591, 16.485], [3.257, 1.401, 16.476], [6.743, 3.15, 16.512], [8.477, 8.338, 16.524], [3.268, 5.737, 17.995], [1.535, 0.541, 18.017], [2.401, 3.138, 18.012], [6.729, 7.474, 18.044], [5.868, 4.872, 18.025], [4.996, 2.268, 17.988], [4.133, 8.339, 18.029], [8.476, 4.009, 18.062], [0.67, 6.606, 18.048], [7.598, 1.408, 18.068], [2.417, 7.476, 19.52], [7.594, 5.738, 19.534], [4.135, 3.998, 19.51], [0.671, 2.272, 19.53], [5.845, 0.544, 19.53], [3.266, 5.74, 21.037], [8.468, 4.004, 21.064], [4.996, 2.27, 21.044], [1.534, 0.538, 21.037], [6.727, 7.474, 21.045], [0.665, 6.608, 21.039], [5.862, 4.869, 21.048], [2.401, 3.14, 21.047], [7.599, 1.402, 21.057], [4.129, 8.342, 21.089], [3.263, 1.409, 22.587], [8.468, 8.341, 22.572], [4.997, 6.6, 22.586], [1.541, 4.876, 22.576], [6.717, 3.133, 22.578]]}}, {"contact_face": "(100)", "contact_strains_percent": [3.7, 2.9], "area_angstrom2": 75.2, "formula": "Ga33Pt41Sb29Si16", "electron_barrier_eV": 0.36, "hole_barrier_eV": 0.17, "interface_energy_J_per_m2": 0.73, "k_mesh": [4, 2, 1], "largest_force_eV_per_angstrom": 0.047, "relaxation_settled": true, "thickest_mixed_layer_angstrom": 0.3, "contact_atoms": 57, "contact_atoms_over_3.6_angstrom_from_the_semiconductors": 27, "structure_from_the_learned_potential": {"lattice_angstrom": [[4.336, 4.336, 0.0], [-8.672, 8.672, 0.0], [5.087, -3.048, 34.913]], "species": ["Pt", "Pt", "Si", "Pt", "Pt", "Pt", "Si", "Si", "Pt", "Pt", "Ga", "Ga", "Pt", "Pt", "Ga", "Pt", "Pt", "Ga", "Ga", "Sb", "Sb", "Sb", "Sb", "Ga", "Ga", "Ga", "Ga", "Sb", "Sb", "Sb", "Sb", "Ga", "Ga", "Ga", "Ga", "Sb", "Sb", "Sb", "Sb", "Ga", "Ga", "Ga", "Ga", "Sb", "Sb", "Sb", "Sb", "Ga", "Ga", "Ga", "Ga", "Sb", "Sb", "Sb", "Sb", "Ga", "Ga", "Ga", "Ga", "Sb", "Sb", "Sb", "Sb", "Ga", "Ga", "Ga", "Ga", "Sb", "Sb", "Sb", "Sb", "Sb", "Ga", "Ga", "Ga", "Pt", "Ga", "Pt", "Pt", "Pt", "Pt", "Si", "Pt", "Si", "Pt", "Pt", "Si", "Pt", "Si", "Pt", "Pt", "Pt", "Si", "Si", "Si", "Pt", "Pt", "Pt", "Pt", "Pt", "Pt", "Si", "Si", "Si", "Pt", "Pt", "Pt", "Pt", "Pt", "Pt", "Si", "Si", "Si", "Pt", "Pt", "Pt", "Pt", "Pt", "Pt"], "cartesian_positions_angstrom": [[-1.95, 6.369, -14.212], [-2.699, 11.195, -14.192], [-2.44, 8.732, -14.197], [0.991, 3.371, -14.075], [3.095, 5.44, -14.081], [0.18, 8.251, -14.078], [-5.231, 11.688, -14.032], [0.637, 5.8, -13.997], [-4.872, 9.2, -13.964], [-0.881, 4.668, -12.335], [-3.294, 5.534, -12.27], [-5.655, 7.699, -12.16], [-3.931, 12.743, -12.216], [-1.428, 9.55, -12.173], [-0.073, 2.246, -12.101], [-6.244, 10.868, -11.84], [1.755, 6.516, -11.819], [-3.796, 10.226, -11.74], [-0.694, 7.068, -11.672], [2.132, 4.354, -10.276], [-2.191, 4.098, -9.995], [-6.623, 8.986, -9.97], [-2.171, 8.4, -9.873], [0.048, 4.273, -8.516], [4.164, 4.402, -8.474], [-4.439, 8.676, -8.447], [-0.019, 8.691, -8.39], [-0.006, 2.181, -6.885], [0.012, 6.46, -6.93], [-4.341, 6.523, -6.898], [-4.336, 10.878, -6.942], [-6.504, 6.504, -5.366], [2.168, 2.168, -5.366], [-2.168, 2.168, -5.366], [-2.168, 6.504, -5.366], [-6.504, 8.672, -3.833], [2.168, 4.336, -3.833], [-2.168, 4.336, -3.833], [-2.168, 8.672, -3.833], [-4.336, 4.336, -2.3], [-4.336, 8.672, -2.3], [0.0, 0.0, -2.3], [0.0, 4.336, -2.3], [-4.336, 6.504, -0.766], [-4.336, 10.84, -0.766], [0.0, 2.168, -0.766], [0.0, 6.504, -0.766], [-2.168, 2.168, 0.766], [-2.168, 6.504, 0.766], [-6.504, 6.504, 0.766], [2.168, 2.168, 0.766], [-2.168, 4.336, 2.3], [-2.168, 8.672, 2.3], [-6.504, 8.672, 2.3], [2.168, 4.336, 2.3], [0.0, 0.0, 3.833], [0.0, 4.336, 3.833], [-4.336, 4.336, 3.833], [-4.336, 8.672, 3.833], [0.0, 2.168, 5.366], [0.0, 6.504, 5.366], [-4.336, 6.504, 5.366], [-4.336, 10.84, 5.366], [-6.519, 6.496, 6.904], [2.152, 2.202, 6.975], [-2.145, 2.17, 6.929], [-2.148, 6.403, 6.894], [-1.424, 4.297, 8.438], [-2.51, 8.634, 8.359], [1.565, 4.39, 8.447], [-6.744, 8.655, 8.484], [0.01, 7.795, 9.529], [4.216, 4.329, 10.218], [-1.687, 10.158, 10.639], [-3.761, 8.024, 11.047], [1.832, 4.441, 11.105], [-0.875, 4.816, 11.132], [-6.22, 8.382, 11.142], [-3.646, 5.36, 11.241], [-0.334, 2.332, 11.354], [-4.104, 10.619, 11.367], [2.077, 2.09, 11.517], [-1.47, 7.202, 11.622], [2.743, 5.695, 13.176], [-2.021, 3.824, 13.191], [0.351, 5.971, 13.218], [-0.133, 8.553, 13.197], [-4.875, 6.844, 13.255], [-2.978, 11.506, 13.305], [-2.644, 9.048, 13.295], [0.983, 0.912, 13.329], [3.147, 3.253, 13.34], [-0.856, 4.935, 15.069], [-3.748, 7.881, 15.132], [2.04, 2.097, 15.203], [-3.376, 5.358, 15.099], [-6.218, 8.261, 15.217], [-0.481, 2.444, 15.121], [1.653, 4.57, 15.2], [-1.244, 7.436, 15.076], [-4.14, 10.398, 15.195], [2.734, 5.706, 17.044], [-0.128, 8.576, 16.993], [-3.005, 11.466, 17.072], [0.208, 6.088, 17.0], [-2.615, 8.949, 17.015], [3.14, 3.187, 17.113], [0.922, 0.958, 17.052], [-1.965, 3.871, 17.006], [-4.827, 6.746, 17.05], [2.031, 2.035, 18.973], [-0.88, 5.031, 18.928], [-3.714, 7.852, 18.952], [-0.454, 2.45, 18.894], [-3.355, 5.348, 18.918], [-6.233, 8.223, 18.952], [-4.095, 10.336, 18.945], [1.533, 4.596, 18.902], [-1.216, 7.508, 18.938]]}, "structure_relaxed_in_r2scan": {"lattice_angstrom": [[4.336, 4.336, 0.0], [-8.672, 8.672, 0.0], [5.117, -3.047, 34.914]], "species": ["Pt", "Pt", "Si", "Pt", "Pt", "Pt", "Si", "Si", "Pt", "Pt", "Ga", "Ga", "Pt", "Pt", "Ga", "Pt", "Pt", "Ga", "Ga", "Sb", "Sb", "Sb", "Sb", "Ga", "Ga", "Ga", "Ga", "Sb", "Sb", "Sb", "Sb", "Ga", "Ga", "Ga", "Ga", "Sb", "Sb", "Sb", "Sb", "Ga", "Ga", "Ga", "Ga", "Sb", "Sb", "Sb", "Sb", "Ga", "Ga", "Ga", "Ga", "Sb", "Sb", "Sb", "Sb", "Ga", "Ga", "Ga", "Ga", "Sb", "Sb", "Sb", "Sb", "Ga", "Ga", "Ga", "Ga", "Sb", "Sb", "Sb", "Sb", "Sb", "Ga", "Ga", "Ga", "Pt", "Ga", "Pt", "Pt", "Pt", "Pt", "Si", "Pt", "Si", "Pt", "Pt", "Si", "Pt", "Si", "Pt", "Pt", "Pt", "Si", "Si", "Si", "Pt", "Pt", "Pt", "Pt", "Pt", "Pt", "Si", "Si", "Si", "Pt", "Pt", "Pt", "Pt", "Pt", "Pt", "Si", "Si", "Si", "Pt", "Pt", "Pt", "Pt", "Pt", "Pt"], "cartesian_positions_angstrom": [[-1.953, 6.37, -14.162], [-2.75, 11.236, -14.122], [-2.488, 8.709, -14.102], [0.966, 3.351, -14.079], [3.052, 5.447, -14.092], [0.2, 8.271, -14.044], [-5.262, 11.662, -14.017], [0.584, 5.796, -13.986], [-4.89, 9.173, -13.955], [-0.856, 4.644, -12.296], [-3.285, 5.642, -12.18], [-5.664, 7.719, -12.105], [-4.122, 12.72, -12.153], [-1.407, 9.581, -12.188], [-0.069, 2.23, -12.102], [-6.248, 10.779, -11.848], [1.729, 6.526, -11.861], [-3.778, 10.225, -11.702], [-0.711, 7.1, -11.753], [2.207, 4.33, -10.318], [-2.191, 4.037, -9.976], [-6.634, 8.919, -9.924], [-2.216, 8.339, -9.912], [0.067, 4.266, -8.541], [4.157, 4.403, -8.446], [-4.444, 8.708, -8.415], [-0.05, 8.705, -8.42], [0.008, 2.188, -6.873], [0.015, 6.462, -6.947], [-4.342, 6.521, -6.898], [-4.336, 10.893, -6.919], [-6.504, 6.504, -5.366], [2.168, 2.168, -5.366], [-2.168, 2.168, -5.366], [-2.168, 6.504, -5.366], [-6.504, 8.672, -3.833], [2.168, 4.336, -3.833], [-2.168, 4.336, -3.833], [-2.168, 8.672, -3.833], [-4.336, 4.336, -2.3], [-4.336, 8.672, -2.3], [0.0, 0.0, -2.3], [0.0, 4.336, -2.3], [-4.336, 6.504, -0.766], [-4.336, 10.84, -0.766], [0.0, 2.168, -0.766], [0.0, 6.504, -0.766], [-2.168, 2.168, 0.766], [-2.168, 6.504, 0.766], [-6.504, 6.504, 0.766], [2.168, 2.168, 0.766], [-2.168, 4.336, 2.3], [-2.168, 8.672, 2.3], [-6.504, 8.672, 2.3], [2.168, 4.336, 2.3], [0.0, 0.0, 3.833], [0.0, 4.336, 3.833], [-4.336, 4.336, 3.833], [-4.336, 8.672, 3.833], [0.0, 2.168, 5.366], [0.0, 6.504, 5.366], [-4.336, 6.504, 5.366], [-4.336, 10.84, 5.366], [-6.522, 6.492, 6.904], [2.161, 2.206, 6.982], [-2.136, 2.197, 6.915], [-2.164, 6.437, 6.879], [-1.403, 4.352, 8.38], [-2.584, 8.65, 8.377], [1.538, 4.414, 8.429], [-6.802, 8.65, 8.496], [-0.047, 7.828, 9.539], [4.193, 4.322, 10.245], [-1.658, 10.179, 10.622], [-3.768, 7.998, 11.083], [1.802, 4.408, 11.099], [-0.917, 4.771, 11.083], [-6.246, 8.369, 11.169], [-3.652, 5.308, 11.299], [-0.333, 2.302, 11.368], [-4.091, 10.626, 11.355], [2.072, 2.064, 11.516], [-1.489, 7.143, 11.611], [2.717, 5.689, 13.175], [-2.013, 3.808, 13.193], [0.315, 5.934, 13.221], [-0.153, 8.51, 13.212], [-4.861, 6.854, 13.268], [-2.949, 11.49, 13.291], [-2.637, 9.026, 13.281], [0.977, 0.901, 13.35], [3.147, 3.243, 13.328], [-0.866, 4.901, 15.076], [-3.739, 7.881, 15.14], [2.038, 2.093, 15.21], [-3.388, 5.332, 15.112], [-6.218, 8.262, 15.234], [-0.503, 2.41, 15.14], [1.657, 4.557, 15.199], [-1.236, 7.418, 15.103], [-4.118, 10.409, 15.188], [2.728, 5.687, 17.068], [-0.123, 8.557, 17.014], [-3.013, 11.453, 17.079], [0.208, 6.049, 17.022], [-2.619, 8.941, 17.03], [3.133, 3.167, 17.115], [0.915, 0.966, 17.077], [-1.961, 3.851, 17.039], [-4.824, 6.741, 17.057], [2.045, 2.042, 18.997], [-0.874, 5.009, 18.958], [-3.722, 7.841, 18.949], [-0.476, 2.429, 18.961], [-3.365, 5.332, 18.936], [-6.25, 8.22, 18.954], [-4.093, 10.344, 18.963], [1.562, 4.58, 18.93], [-1.211, 7.491, 18.948]]}}], "notes_on_the_results": {"notes": ["at hole barriers under −0.07 eV the Fermi level is inside r²SCAN's own valence band, whose holes may hold the barrier up", "in 1 of its 2 cells the two crystals have mixed, so the interface isn't abrupt: the barrier there is that of the mixed layer found, and not of the contact's own crystal and face, and the interface energy includes the heat of that reaction, as far as this thin cell and short search let it go", "the search could add or remove atoms at the chemical potentials given, as if from a reservoir, and the interface energy includes what that gained; had the two crystals been their only source, with pure elements left over, the same cells would give 1.37 J/m², or less if those elements reacted in turn", "the learned potential has this contact's own cell up to 4% from r²SCAN's, so its choice of cells, and the strain energy that the interface energy rests on, are less sure", "the calculated gap is 0.2 to 0.4 eV narrower than the measured one"]}, "run_times": ["structure search with the learned potential PET-MAD, 2 runs (119 to 139 atoms): 579 to 780 s each on 16 vCPUs (Intel Xeon).", "r²SCAN relaxation in our DFT code, 2 runs (119 to 139 atoms): 156 to 321 s each on 16 vCPUs (AMD EPYC).", "r²SCAN single point in our DFT code (139 atoms): 396 s on 60 vCPUs (AMD EPYC).", "r²SCAN single point in our DFT code (119 atoms): 84 s on 16 vCPUs (AMD EPYC)."]}